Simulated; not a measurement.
{"formula": "Ba12Pd6Sb", "space_group": "Im-3", "property": "magnetic ground state among collinear orders", "method": {"name": "r²SCAN", "program": "dft", "known_error": "On metals with no moment on V to Ni or in an f shell in our tests, it told rightly whether a magnet has a net moment or is an antiferromagnet in 4 of 7, gave moments to 7 of 18 that have no magnetic order, and made weak magnets' moments several times too large. Its competing phases and elements may have used any of our builds. Put on one zero, their energies agreed within 0.13 meV per atom in nine of ten, but about one magnetic run in fifty ended in another state."}, "notes": ["The moments are spins alone, and a site's is that within a sphere whose radius is about 0.4 of its atom's shortest bond.", "The values with spin–orbit coupling rest on a further run, with no atom moved and the spins started along c. All the others leave it out.", "The polarisation is averaged over about 0.1 eV.", "r²SCAN can give a metal moments that are too large, or that the real one lacks, and can choose the wrong order."], "caution": "Some of these results are doubtful; see the notes after them.", "values": {"magnetic_order": "ferromagnetic", "kind_of_order_is_decided_in_this_method": true, "net_moment_μB_per_formula_unit": 0.91, "magnetisation_T": 0.014, "site_moments_μB": {"Ba": [0.03, -0.03]}, "spin_polarisation_at_fermi_level_percent": 2, "with_spin_orbit": {"net_spin_moment_μB_per_formula_unit": 1.19}, "without_it_on_the_same_k_points": {"net_spin_moment_μB_per_formula_unit": 1.19}}, "structure": {"cell": {"a": 11.378}, "sites": [["Ba", "24g", 0, 0.1803, 0.3094], ["Pd", "12e", 0.1209, 0, 0.5], ["Sb", "2a", 0, 0, 0]], "relaxed_in": "r²SCAN", "starting_structure": "a calculated one from the Alexandria database"}, "ground_state": {"method": "r²SCAN", "program": "dft", "energy_above_hull_meV_per_atom": 47}, "notes_on_the_results": {"notes": ["By their coarse meshes of k-points, the list's energies can be several meV off.", "This is the lowest state found from seven collinear starts. The list's distances and energies, per magnetic atom, are from rougher runs with fewer k-points, on the structure relaxed from parallel spins. With the two compared states relaxed and with the full k-points, the best other state lies 22 meV per magnetic atom higher. Most of the moment lies outside the spheres of the atoms that count as magnetic, so these energies aren't couplings between those atoms' spins. The atoms that count as magnetic here are half of the Ba.", "In its magnetic order, a distortion strains the crystal by up to 0.2% and shifts atoms by up to 0.03 Å, which is averaged out in the structure that is given."]}}